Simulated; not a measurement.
{"property": "binding of a point defect to a dislocation", "host": "AlN", "host_structure": "wurtzite", "dislocation": "threading screw (c-type) dislocation", "burgers_vector": "[0001], 4.98 Å long", "line": "[0001]", "form": "a bonding from a further search", "defect": "Ca in place of Al", "series": ["Substitutes for Al, and its vacancy, at the threading screw (c-type) dislocation in AlN, by defect", "Ca in place of Al at the dislocations of AlN, by dislocation"], "definition": "The defect's energy in the perfect crystal less that at its best place found at the core, each over the same cell without it, so that a positive value means attraction. The defect is defined by the atoms added and removed, and may take any shape. The main value has the Fermi level at the middle of each method's own gap, and on each side the charge that HSE06 makes stable there, among those found. The cores' own bands keep their filling.", "cell": "A periodic cell of 672 atoms, 10.0 Å long along the line, has two straight dislocations of opposite sign. Each lies 19 Å from the nearest other, and the cell was strained to cancel its mean stress, except along the line. One dislocation takes the defect.", "method": "Plane-wave PAW DFT in our DFT code, at 0 K, with no vibrations or spin–orbit coupling. Every run has a cutoff of 330 eV (the middle of its fade, and below the program's default for many elements) and Gaussian smearing of 0.01 eV. r²SCAN relaxed the structures, at its own lattice. The values in HSE06 and a dielectric-dependent r²SCAN hybrid (23.6% exact exchange, which is 1/ε∞ in r²SCAN) are single points on those. Each supercell's energy follows our DFT code's search for lower electronic states, magnetic ones included. The reference is a perfect supercell of 672 atoms with the same length along the line. Forces are under 0.02 eV/Å, at the k-point (¼, ¼, ¼). Charged cells have Kumagai and Oba's correction, with r²SCAN's static permittivity (a mean of 8.2), and the two cells are aligned by the potential at the atoms farthest from the cores. A charge counts only where our own test finds its carriers bound to the defect, and not spread through the cell or along a core. A carrier that only a hybrid's own relaxation would trap is missed.", "search": "At the core the learned potential PET-MAD made 62 relaxations, from unlike sites and from random leaps. At each charge of the main search another learned potential relaxed 42 starts. DFT relaxed 23 structures: the lowest of those and some sites picked for their strain or bonding, and at other charges its own lowest and some with a bond opened. The perfect crystal was searched likewise, with 7 in DFT.", "known_errors": "This kind of calculation missed its small check against measurements. In Si, r²SCAN binds neutral O 44% and neutral B 90% more strongly than measured, and neutral Au 53% more weakly, though measurements average over sites. A weaker check of sites, mostly against images of nitride alloys, passed with 9 of 10: in eight cases in GaN, AlN and diamond (four from one experiment) r²SCAN puts the solute on the observed side of the core, as its size alone would, and in GaN it picks the dislocation that gathers more Al, but not the one that gathers more Mg. Binding energies in other hosts, and the charge levels, are unchecked. In 15 repeats, a cell with 1.8 times the atoms changed r²SCAN's binding by 0.025 eV (3%) on average, and by up to 0.08 eV (20%) for a charged dopant in GaAs. In 5, a longer line changed it by 0.016 eV (1%) on average. In 29 random cases, two searches from different seeds, one twice as wide and neither with exchanges of atoms, gave main values within 0.05 eV in 25. For a vacancy and an interstitial in SiC they differed by 0.6 and 0.7 eV (19 and 66%). In 6 cases the energy at some charge differed by over 0.1 eV, so the other charges and the levels are less sure. On 67 bindings in 14 semiconductors, r²SCAN in VASP differed by 0.024 eV (2%) on average, and at most by 0.18 eV (43%), for Cu in InP. That leaves out five in which VASP ended in another spin state, and those in which it gave no value. In 58 tests of r²SCAN, PBEsol and RPBE on small cells, these settings gave forces within 0.5% of those at 600 eV with the default cores.", "charge": {"at_the_core": -1, "in_the_perfect_crystal": -1}, "binding_energy_eV": {"r²SCAN": 4.21, "HSE06": 4.19, "dielectric-dependent r²SCAN hybrid": 4.36}, "agreement": "All find attraction. They span 0.17 eV, or 4% of their mean size.", "by_charge": {"+3": {"r²SCAN at the core": "6 N + 2 Al at 2.19–2.69 Å, 0.0 μB, but not stable while the clean core is neutral, so the core itself may hold these carriers", "r²SCAN in the perfect crystal": "leaves holes in a band"}, "+2": {"r²SCAN at the core": "4 N + 2 Al at 2.35–2.90 Å, 1.0 μB, but not stable while the clean core is neutral, so the core itself may hold these carriers", "r²SCAN in the perfect crystal": "leaves holes in a band"}, "+1": {"r²SCAN at the core": "4 N + 2 Al at 2.38–2.89 Å, 0.0 μB", "r²SCAN in the perfect crystal": "4 N at 2.20–2.25 Å, 2.0 μB", "binding_eV": {"r²SCAN": 6.38, "HSE06": 6.99}}, "0": {"r²SCAN at the core": "6 N + 1 Al at 2.37–2.91 Å, 1.0 μB", "r²SCAN in the perfect crystal": "4 N at 2.18–2.25 Å, 1.0 μB", "binding_eV": {"r²SCAN": 5.23, "HSE06": 5.23}}, "−1": {"r²SCAN at the core": "6 N + 2 Al at 2.42–3.02 Å, 0.0 μB", "r²SCAN in the perfect crystal": "4 N at 2.20–2.24 Å, 0.0 μB", "binding_eV": {"r²SCAN": 4.21, "HSE06": 4.19}}}, "charge_levels": {"about": "Transitions between the charges that count, in eV above the perfect crystal's valence edge, so with no shallow, hydrogen-like ones. HSE06 has only the charges that r²SCAN makes stable, or nearly so, in or near its gap, at the core or in the crystal. The core's are given only within the window in which the clean core stays neutral, as judged by the clean array's bands and by opening or forming a bond to trap two carriers, with like trials of one. Here it's narrowed by a deeper trap, which separate runs found by relaxing a guest's charged form without the guest.", "r²SCAN": {"crystal's_gap": 4.91, "in_the_perfect_crystal": {"+1/0": 0.11, "0/−1": 0.57}, "window": [1.14, 3.24], "at_the_core": {"+1/0": 1.26, "0/−1": 1.59}, "binding_eV_with_the_Fermi_level_at_the_window's_ends": [4.78, 4.21]}, "HSE06": {"crystal's_gap": 5.59, "in_the_perfect_crystal": {"+1/0": 0.37, "0/−1": 0.99}, "window": [1.78, 3.77], "at_the_core": {"+1/−1": 2.08}, "binding_eV_with_the_Fermi_level_at_the_window's_ends": [4.79, 4.19]}}, "by_place": {"about": "r²SCAN's binding at each unlike place that it relaxed, with the charge −1 there and in the perfect crystal.", "columns": ["x from the core's middle (Å)", "y", "the clean site's volume (% over the crystal's)", "nearest atoms", "binding (eV)"], "rows": [[0.9, -1.5, 18.8, "6 N + 2 Al at 2.42–3.02 Å", 4.21], [-0.2, -0.8, 11.7, "4 N + 2 Al at 2.24–2.69 Å", 1.65], [0.6, 1.3, 1.6, "6 N + 1 Al at 2.27–2.81 Å", 1.33], [9.3, 9.9, 0.1, "4 N at 2.20–2.25 Å", 0.04, "between the dislocations"], [-2.0, 2.2, -10.1, "4 N + 2 Al at 2.15–2.67 Å", -0.98]]}, "structures_in_r²SCAN": {"about": "Of the main states. Atoms are given in Å from the guest, with z along the line, and at the core y normal to {1-100}. The crystal's nearest neighbours are 1.89 Å apart. A Löwdin charge depends on its basis, and suits only a comparison of the two places.", "clean_core": {"period_ang": 9.96, "in_9.96_ang_of_line": {"rings_of_3_4_5_or_7_atoms": {"4": 4}, "atoms_without_their_four_usual_neighbours": {"Al bonded to 3 N": 4, "N bonded to 3 Al": 4}}, "shortest_and_longest_bonds_ang": {"Al–N": [1.75, 2.12]}, "least_and_greatest_bond_angle_deg": [82, 162]}, "at_the_core": {"ang_from_the_core's_middle": 1.7, "clean_site's_Voronoi_volume_percent_over_the_crystal's": 18.8, "clean_site's_neighbours": {"N": 3}, "electron's_potential_energy_at_the_clean_site_over_the_far_atoms'_eV": -1.42, "nearest_atoms": "6 N + 2 Al at 2.42–3.02 Å", "ang_off_its_site": 0.54, "host_atoms_that_moved_over_0.3_bonds": 0, "Lowdin_charge_e": 1.83, "moment_added_to_the_cell_muB": 0.0, "charge_correction_eV": 0.05, "atoms": ["Ca 0.00 0.00 0.00", "N -1.31 0.63 -1.94", "N 2.30 0.77 -0.02", "N 0.84 -0.13 2.28", "N 0.70 -2.19 -0.82", "N -2.39 -0.37 0.59", "Al 2.20 0.57 -1.90", "Al -2.66 -0.33 -1.28", "N -0.97 2.83 -0.42", "Al 0.73 -2.01 2.33", "Al -0.90 -3.01 -0.54", "N 0.82 -0.42 -3.09", "Al -0.27 0.93 3.16", "N -0.80 -2.94 1.38", "Al -1.24 2.34 -2.13"]}, "in_the_perfect_crystal": {"nearest_atoms": "4 N at 2.20–2.24 Å", "ang_off_its_site": 0.07, "host_atoms_that_moved_over_0.3_bonds": 0, "Lowdin_charge_e": 1.84, "moment_added_to_the_cell_muB": 0.0, "charge_correction_eV": 0.05, "atoms": ["Ca 0.00 0.00 0.00", "N 0.00 2.11 -0.63", "N 1.82 -1.05 -0.63", "N -1.82 -1.05 -0.63", "N 0.00 0.00 2.24", "N 0.00 0.00 -2.96", "Al -1.61 -0.93 -2.45", "Al 0.00 1.85 -2.45", "Al 1.61 -0.93 -2.45", "Al -3.16 -0.03 0.06", "Al -1.56 2.75 0.06", "Al 3.17 -0.03 0.06", "Al -1.61 -2.73 0.06", "Al 1.56 2.76 0.06", "Al 1.61 -2.73 0.06", "Al -1.56 -0.90 2.61", "Al 0.00 1.80 2.61", "Al 1.56 -0.90 2.61"]}}, "run_times": ["r²SCAN relaxation of the host alone in the dipole's cell, with a search for lower electronic states, in our DFT code (672 atoms): 553 s on 16 vCPUs (AMD EPYC).", "a search of a defect's sites and shapes, with the learned potential PET-MAD, 2 runs (672 atoms): 228 to 263 s each on 16 vCPUs (Intel Xeon).", "r²SCAN relaxation of the defect in the dipole's cell, with a search for lower electronic states, in our DFT code, 23 runs (672 atoms): 23 to 142 s each on one H100.", "relaxations with a learned potential, and not DFT, 10 runs (672 atoms): 6 to 33 s each on one shared H100.", "r²SCAN relaxation of the host after the guest has left, in the dipole's cell, with a search for lower electronic states, in our DFT code, 9 runs (672 atoms): 24 to 43 s each on one H100.", "HSE06 single point of the defect in the dipole's cell, with a search for lower electronic states, in our DFT code, 5 runs (672 atoms): 38 to 45 s each on one H100.", "HSE06 single point of the host alone in the dipole's cell, with a search for lower electronic states, in our DFT code (672 atoms): 37 s on one H200.", "r²SCAN relaxation of carriers that the clean core traps, in the dipole's cell, with a search for lower electronic states, in our DFT code, 11 runs (672 atoms): 645 to 8,561 s each on 16 vCPUs (AMD EPYC, Intel Xeon).", "r²SCAN relaxation of the host after the guest has left, in the dipole's cell, with a search for lower electronic states, in our DFT code, 3 runs (672 atoms): 529 to 1,340 s each on 16 vCPUs (AMD EPYC, Intel Xeon).", "HSE06 single point of carriers that the clean core traps, in the dipole's cell, with a search for lower electronic states, in our DFT code, 4 runs (672 atoms): 1,423 to 1,816 s each on 32 vCPUs (AMD EPYC 9755, Intel Xeon).", "dielectric-dependent r²SCAN hybrid single point of the defect in the dipole's cell, with a search for lower electronic states, in our DFT code (672 atoms): 53 s on one H100.", "dielectric-dependent r²SCAN hybrid single point of the host alone in the dipole's cell, with a search for lower electronic states, in our DFT code (672 atoms): 53 s on one H200.", "r²SCAN relaxation of the host alone in the perfect supercell, with a search for lower electronic states, in our DFT code (672 atoms): 371 s on 16 vCPUs (AMD EPYC).", "r²SCAN relaxation of the defect in the perfect supercell, with a search for lower electronic states, in our DFT code, 7 runs (672 atoms): 22 to 165 s each on one H100.", "HSE06 single point of the defect in the perfect supercell, with a search for lower electronic states, in our DFT code, 3 runs (672 atoms): 40 to 57 s each on one H100.", "HSE06 single point of the host alone in the perfect supercell, with a search for lower electronic states, in our DFT code (672 atoms): 45 s on one H200.", "dielectric-dependent r²SCAN hybrid single point of the defect in the perfect supercell, with a search for lower electronic states, in our DFT code (672 atoms): 53 s on one H100.", "dielectric-dependent r²SCAN hybrid single point of the host alone in the perfect supercell, with a search for lower electronic states, in our DFT code (672 atoms): 54 s on one H200."]}